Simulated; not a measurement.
{"material": "amorphous SiO₂/largely crystalline HfO₂ with an oxide layer of 75% Lu and 25% Gd", "family": "dipole layers between amorphous silica and largely crystalline hafnia", "design": {"dopant": "Lu", "codopant": "Gd", "share": 25}, "added_cations_1e14_per_cm2": {"Gd": 1.81, "Lu": 5.44}, "method": "Learned potentials made this structure. NEP89 quenched the two films, and PET-MAD relaxed them, and then, with every mass set to 25 u, melted the middle of the stack at 5000 K, held it at 3200 K for 4.5 ps, cooled it to 1400 K in 9 ps and then to 100 K, and relaxed it. r²SCAN in VASP at 420 eV (PAW, Γ point, dipole correction) then relaxed it for up to 12 steps, towards 0.12 eV/Å. Atoms tagged 0 stayed where the potentials put them, and those tagged 2 moved as one body. A threshold shift is the vacuum step of a blank, which is the same stack with a layer of HfO₂, less this stack's. The learned potential is poor for open 4f shells, so it melted Y in place of Gd, and only the DFT relaxation tells the two apart. There Gd is trivalent, with its 4f electrons held in the core, so their levels are left out of the gap. Our DFT code has no PAW file of Eu, Gd or Yb with 4f in the core, so VASP calculated these cells. The undoped ones are our DFT code's.", "check_against_measurements": "This method missed its check: for six elements, differences between mean shifts were 0.32 V off, where 0.25 was allowed and predicting no change gives 0.44. That supports a large change's direction, and not its size. The other quantities are unchecked. Measured with Gd alone, in other stacks: about −0.35 V from a cap of unknown dose, though +0.11 V without the gate's silicon overlayer (Caraveo-Frescas et al., Applied Physics Letters, 2012). No measured shift was compared for Lu.", "limits": "There is no silicon channel, gate metal or fixed charge, and the layer was put at the interface by hand. The potentials have no explicit long-range electrostatics. PET-MAD's energies favour large dipoles more than r²SCAN's do, so it probably exaggerates differences between layers. The slab's free faces can set its gap. The melt's height is fixed by an assumed volume for each oxide, which the added thickness mostly repeats.", "note": "This is one small glass. Its step scatters from glass to glass by 0.6 to 1.2 V, depending on the layer, so only the mean of many is a prediction. A state's shares are of its weight inside VASP's PAW spheres, and another division would give other shares.", "zero_of_the_shifts": "The blank only adds HfO₂ to HfO₂, which should shift nothing, yet its vacuum step lies 0.26 ± 0.05 V from that of the stack with no layer, for an unknown cause. So the zero of these shifts is unsure by about that much, and those from the blank were mostly more negative than the measured ones.", "threshold_shift_of_all_cells_V": {"mean": -0.373, "standard_error": 0.072, "cells": 128, "mean_from_the_stack_with_no_layer": -0.108}, "r2SCAN": {"vacuum_step_hafnia_less_silica_eV": -1.633, "slab_gap_eV": 3.752, "highest_filled_state_shares": {"O": 0.91, "Si": 0.0, "Hf": 0.04, "Lu": 0.05, "Gd": 0.0}, "lowest_empty_state_shares": {"O": 0.18, "Si": 0.0, "Hf": 0.7, "Lu": 0.0, "Gd": 0.12}, "threshold_shift_V": -0.044, "largest_force_left_eV_per_angstrom": 0.191, "dopants": {"Gd": {"effective_coordination_number": 5.53, "oxygen_bond_angstrom": 2.305, "share_of_its_oxygens_on_Si": 0.0, "share_of_its_oxygens_on_Hf": 1.0}, "Lu": {"effective_coordination_number": 4.99, "oxygen_bond_angstrom": 2.188, "share_of_its_oxygens_on_Si": 0.28, "share_of_its_oxygens_on_Hf": 0.72}}, "Si_O_Si_bridges": 45, "oxygens_on_one_Si": 6, "O_O_bonds": 0}, "structure_from_the_learned_potentials": {"cell_angstrom": [10.5, 10.5, 29.0], "elements": "O O O O Si O O Si Si Si O O Si O O O O Si Si O O O O O Si Si O Si O O O O O Si Si Si O Si Si Si Si O O O O O O Si O O O O O O O O O O Si Si Si O O Si O O Si O O O Si O O O Hf O O Hf O O O Hf O O Hf O Hf Hf O O O O Hf Hf Hf O O O Hf Hf O O O O O O O Hf Hf Hf Hf O O Hf Hf O O O O Hf O O Hf Hf O Hf O Hf O O O Hf O O O O O O Hf O O O O O Lu Gd Lu O Lu O Gd Lu O O O O O O Lu O Lu O O O", "tags": "01001011111001110110111010011010100000000111001001101010000100000110111021211212122221222112111221122222221111111222111112112112121212122222121111111111111111111111", "positions_angstrom": [[6.782, 2.084, 7.395], [9.694, 8.327, 10.435], [2.41, 1.189, 8.192], [6.141, 0.869, 5.156], [1.429, 5.928, 11.942], [6.708, 7.78, 6.424], [5.04, 7.518, 11.98], [0.241, 0.976, 11.279], [9.954, 5.016, 9.681], [6.354, 8.478, 12.031], [1.078, 5.035, 13.234], [4.824, 8.987, 5.276], [7.979, 6.825, 6.842], [5.158, 2.1, 11.894], [4.833, 6.066, 9.79], [0.744, 5.464, 10.547], [10.348, 5.186, 8.077], [2.569, 0.398, 9.589], [8.438, 7.506, 9.797], [9.706, 1.882, 7.798], [1.622, 1.279, 10.55], [6.894, 8.294, 13.499], [8.676, 5.941, 10.081], [5.014, 4.557, 7.592], [5.357, 0.753, 11.01], [10.426, 5.354, 6.462], [1.465, 5.712, 6.01], [9.076, 3.229, 11.911], [2.109, 9.376, 9.25], [2.702, 5.34, 8.288], [9.46, 3.604, 10.342], [10.083, 3.88, 5.905], [10.448, 2.238, 12.3], [9.359, 0.531, 8.632], [7.016, 2.098, 5.782], [4.957, 0.007, 5.884], [5.346, 5.989, 5.334], [6.513, 0.741, 8.252], [1.21, 9.049, 7.916], [5.143, 7.518, 5.944], [9.977, 2.309, 6.251], [7.176, 8.055, 10.65], [0.476, 10.04, 12.019], [7.808, 2.329, 12.237], [9.336, 6.486, 5.966], [7.905, 10.429, 8.271], [3.964, 0.298, 10.339], [2.366, 6.455, 7.161], [0.948, 1.643, 5.916], [5.931, 10.039, 11.858], [6.256, 1.176, 9.754], [7.331, 5.355, 7.031], [5.775, 4.589, 15.53], [8.602, 1.874, 5.442], [4.049, 3.602, 9.89], [1.222, 7.476, 7.706], [6.362, 3.542, 5.382], [3.753, 7.246, 6.807], [2.174, 0.802, 6.596], [4.564, 6.132, 11.399], [5.979, 4.816, 6.312], [10.334, 9.829, 8.191], [5.356, 10.391, 7.481], [4.13, 4.898, 8.909], [1.809, 9.721, 6.568], [3.001, 5.988, 11.646], [4.289, 3.41, 11.495], [3.577, 0.885, 5.776], [9.532, 0.81, 10.217], [5.196, 4.71, 12.039], [10.304, 8.529, 11.906], [8.545, 7.534, 8.162], [7.618, 5.577, 22.018], [9.301, 1.782, 20.246], [2.366, 6.696, 22.315], [2.673, 6.376, 20.149], [0.199, 5.366, 16.895], [9.368, 1.444, 22.316], [5.645, 9.193, 19.304], [7.616, 8.103, 21.826], [3.383, 3.433, 17.972], [4.116, 4.112, 23.415], [4.108, 2.855, 21.832], [5.866, 8.068, 23.778], [2.366, 1.447, 22.316], [4.767, 0.569, 17.485], [5.868, 6.694, 22.31], [4.116, 9.361, 23.413], [2.369, 5.262, 23.844], [1.807, 0.908, 13.973], [9.364, 6.924, 20.146], [0.613, 8.102, 21.828], [7.463, 7.712, 19.601], [9.416, 1.961, 16.24], [0.763, 8.837, 19.785], [5.87, 5.26, 23.838], [0.614, 2.853, 21.834], [3.042, 3.059, 15.377], [1.781, 2.784, 13.761], [5.867, 1.445, 22.314], [9.367, 2.817, 23.786], [2.364, 8.069, 23.784], [5.866, 0.009, 23.841], [2.368, 0.011, 23.842], [4.116, 0.33, 22.022], [7.616, 2.852, 21.83], [1.103, 4.146, 19.267], [1.718, 7.331, 16.494], [4.911, 2.996, 16.386], [6.876, 10.359, 17.944], [4.081, 7.735, 19.54], [0.498, 0.032, 19.007], [8.137, 6.258, 15.388], [0.616, 9.358, 23.413], [7.617, 9.357, 23.411], [9.367, 0.007, 23.843], [2.917, 3.281, 12.247], [2.484, 1.777, 20.191], [2.706, 9.242, 19.88], [1.792, 3.919, 16.762], [6.148, 3.66, 17.921], [7.617, 0.328, 22.024], [10.279, 5.574, 18.806], [7.313, 5.054, 16.818], [9.366, 8.066, 23.781], [0.568, 1.97, 19.476], [5.876, 1.954, 15.074], [7.618, 4.111, 23.411], [5.719, 6.691, 20.216], [9.366, 5.26, 23.84], [9.589, 0.189, 15.412], [0.617, 4.109, 23.417], [5.874, 1.462, 20.132], [5.866, 2.82, 23.782], [0.391, 3.288, 15.2], [0.617, 0.326, 22.023], [0.619, 5.575, 22.024], [2.365, 2.819, 23.788], [9.369, 6.694, 22.311], [4.108, 8.105, 21.828], [0.773, 7.51, 18.332], [4.116, 5.579, 22.023], [7.285, 6.702, 17.965], [8.894, 4.462, 12.954], [6.834, 3.379, 13.836], [3.221, 4.123, 19.976], [9.907, 5.271, 14.689], [8.317, 3.551, 15.587], [4.417, 9.383, 16.209], [0.116, 7.627, 15.355], [7.492, 2.85, 19.497], [8.256, 8.343, 15.03], [1.011, 7.492, 12.191], [2.594, 5.639, 16.148], [2.466, 8.948, 15.48], [0.444, 2.319, 17.516], [9.458, 8.597, 13.245], [6.625, 9.302, 16.322], [4.124, 0.47, 19.539], [3.718, 7.912, 17.578], [0.707, 9.7, 14.41], [8.014, 1.496, 17.669], [8.695, 4.457, 18.51], [8.288, 9.32, 18.848]]}, "structure_after_r2SCAN": {"cell_angstrom": [10.5, 10.5, 29.0], "elements": "O O O O Si O O Si Si Si O O Si O O O O Si Si O O O O O Si Si O Si O O O O O Si Si Si O Si Si Si Si O O O O O O Si O O O O O O O O O O Si Si Si O O Si O O Si O O O Si O O O Hf O O Hf O O O Hf O O Hf O Hf Hf O O O O Hf Hf Hf O O O Hf Hf O O O O O O O Hf Hf Hf Hf O O Hf Hf O O O O Hf O O Hf Hf O Hf O Hf O O O Hf O O O O O O Hf O O O O O Lu Gd Lu O Lu O Gd Lu O O O O O O Lu O Lu O O O", "tags": "01001011111001110110111010011010100000000111001001101010000100000110111021211212122221222112111221122222221111111222111112112112121212122222121111111111111111111111", "positions_angstrom": [[6.782, 2.084, 7.395], [9.698, 8.322, 10.39], [2.41, 1.189, 8.192], [6.141, 0.869, 5.156], [1.405, 5.957, 11.92], [6.708, 7.78, 6.424], [5.039, 7.518, 11.975], [0.192, 0.981, 11.261], [9.921, 5.014, 9.662], [6.344, 8.496, 12.021], [1.04, 5.097, 13.234], [4.824, 8.987, 5.276], [7.979, 6.825, 6.842], [5.116, 2.118, 11.905], [4.831, 6.07, 9.786], [0.695, 5.455, 10.554], [10.348, 5.186, 8.077], [2.549, 0.401, 9.593], [8.426, 7.508, 9.789], [9.706, 1.882, 7.798], [1.564, 1.28, 10.521], [6.854, 8.342, 13.502], [8.641, 5.939, 10.07], [5.014, 4.557, 7.592], [5.334, 0.774, 11.012], [10.426, 5.354, 6.462], [1.465, 5.712, 6.01], [8.999, 3.226, 11.829], [2.116, 9.374, 9.246], [2.702, 5.34, 8.288], [9.398, 3.59, 10.268], [10.083, 3.88, 5.905], [10.377, 2.26, 12.25], [9.359, 0.531, 8.632], [7.016, 2.098, 5.782], [4.957, 0.007, 5.884], [5.346, 5.989, 5.334], [6.513, 0.741, 8.252], [1.21, 9.049, 7.916], [5.143, 7.518, 5.944], [9.977, 2.309, 6.251], [7.171, 8.071, 10.646], [0.42, 10.054, 12.011], [7.734, 2.328, 12.173], [9.336, 6.486, 5.966], [7.905, 10.429, 8.271], [3.925, 0.331, 10.374], [2.366, 6.455, 7.161], [0.948, 1.643, 5.916], [5.914, 10.05, 11.835], [6.217, 1.188, 9.744], [7.331, 5.355, 7.031], [5.69, 4.673, 15.326], [8.602, 1.874, 5.442], [4.053, 3.588, 9.864], [1.222, 7.476, 7.706], [6.362, 3.542, 5.382], [3.753, 7.246, 6.807], [2.174, 0.802, 6.596], [4.54, 6.144, 11.39], [5.979, 4.816, 6.312], [10.334, 9.829, 8.191], [5.356, 10.391, 7.481], [4.13, 4.898, 8.909], [1.809, 9.721, 6.568], [2.976, 6.012, 11.618], [4.232, 3.409, 11.471], [3.577, 0.885, 5.776], [9.476, 0.803, 10.218], [5.146, 4.706, 12.03], [10.276, 8.534, 11.867], [8.545, 7.534, 8.162], [7.52, 5.535, 21.807], [9.209, 1.758, 20.057], [2.268, 6.654, 22.104], [2.571, 6.378, 19.968], [0.133, 5.363, 16.697], [9.27, 1.403, 22.105], [5.544, 9.169, 19.188], [7.518, 8.062, 21.615], [3.253, 3.225, 17.782], [4.019, 4.071, 23.204], [4.01, 2.814, 21.621], [5.769, 8.027, 23.567], [2.268, 1.406, 22.105], [4.686, 0.468, 17.335], [5.771, 6.653, 22.099], [4.018, 9.32, 23.202], [2.271, 5.22, 23.634], [1.741, 0.924, 13.896], [9.25, 6.887, 19.945], [0.516, 8.061, 21.618], [7.356, 7.722, 19.414], [9.307, 1.97, 16.069], [0.696, 8.825, 19.609], [5.772, 5.219, 23.627], [0.517, 2.812, 21.623], [2.931, 3.164, 15.196], [1.676, 2.786, 13.653], [5.77, 1.403, 22.104], [9.27, 2.776, 23.575], [2.266, 8.028, 23.573], [5.769, -0.033, 23.63], [2.27, -0.031, 23.631], [4.018, 0.288, 21.812], [7.518, 2.811, 21.62], [1.023, 4.137, 19.031], [1.718, 7.33, 16.381], [4.769, 3.124, 16.198], [6.769, 10.401, 17.856], [4.005, 7.733, 19.386], [0.431, 0.014, 18.831], [8.12, 6.313, 15.296], [0.519, 9.316, 23.202], [7.52, 9.316, 23.2], [9.27, -0.034, 23.632], [2.832, 3.304, 12.166], [2.374, 1.737, 20.012], [2.621, 9.233, 19.71], [1.665, 3.88, 16.63], [5.976, 3.768, 17.758], [7.52, 0.286, 21.813], [10.217, 5.591, 18.596], [7.2, 5.11, 16.642], [9.268, 8.024, 23.57], [0.469, 1.939, 19.29], [5.737, 2.042, 14.941], [7.521, 4.069, 23.2], [5.626, 6.648, 20.031], [9.268, 5.218, 23.629], [9.53, 0.197, 15.273], [0.52, 4.068, 23.207], [5.771, 1.422, 19.909], [5.768, 2.779, 23.572], [0.271, 3.282, 15.07], [0.52, 0.285, 21.812], [0.521, 5.533, 21.814], [2.268, 2.778, 23.577], [9.271, 6.652, 22.1], [4.011, 8.063, 21.618], [0.716, 7.503, 18.171], [4.018, 5.537, 21.812], [7.128, 6.756, 17.77], [8.825, 4.484, 12.834], [6.729, 3.407, 13.712], [3.173, 4.087, 19.747], [9.797, 5.254, 14.572], [8.205, 3.588, 15.432], [4.426, 9.325, 16.045], [0.08, 7.731, 15.334], [7.4, 2.9, 19.294], [8.251, 8.401, 14.989], [1.007, 7.528, 12.15], [2.608, 5.6, 16.286], [2.472, 8.917, 15.33], [0.299, 2.297, 17.357], [9.405, 8.564, 13.184], [6.609, 9.348, 16.234], [3.999, 0.456, 19.327], [3.656, 7.926, 17.436], [0.695, 9.689, 14.334], [7.908, 1.523, 17.49], [8.605, 4.524, 18.279], [8.185, 9.34, 18.718]]}, "run_times": ["melt and quench of 2 cells with the learned potential PET-MAD, 64 runs (164 atoms): 4,223 to 5,994 s each on 4 vCPUs (AMD EPYC).", "r²SCAN relaxation in VASP, 128 runs (164 atoms): 2,207 to 19,687 s each on 16 vCPUs (AMD EPYC, Intel Xeon).", "HSE06 single point in VASP, 4 runs (164 atoms): 1,446 to 2,193 s each on 16 vCPUs (AMD EPYC)."]}